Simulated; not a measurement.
{"formula": "Hg3PI3", "space_group": "Pm", "property": "Bader charges", "method": {"name": "r²SCAN+rVV10, with Bader's analysis of the density", "program": "our DFT code", "known_error": "In our tests on over 100 crystals, our DFT code's and VASP's mean charges of an element differed by 0.01 e in the median, and by about 0.3 e at most, in perchlorates, where our DFT code's match a calculation with all the electrons."}, "notes": ["Sites are numbered by element in the order of the structure's list, and are given only where an element's atoms differ by 0.05 e or more.", "A Bader charge is not an oxidation state: in a salt it's usually smaller, and in an alloy it also counts how the atoms share the space.", "Our own script averages the atoms' charges, and gives any maximum of the density on a bond between two like atoms of a non-metal or metalloid to those atoms.", "The values leave out spin–orbit coupling.", "The remaining notes are on the crystal's structure and ground state.", "The gap in r²SCAN+rVV10 is typically 20 to 30% too narrow, by our tests.", "With spin–orbit coupling a gap in r²SCAN+rVV10 is usually too narrow, so it needn't be nearer the real one than the gap without."], "caution": "The crystal's structure or ground state is in some doubt; see the notes after the results.", "values": {"mean_charges_e": {"Hg": 0.36, "P": -0.11, "I": -0.33}, "charges_of_unlike_sites_e": {"I1": -0.16, "I2": -0.4, "I3": -0.43}, "mean_basin_volumes_Å3": {"Hg": 26.4, "P": 22.3, "I": 45.1}}, "structure": {"cell": {"a": 7.391, "b": 4.534, "c": 7.206, "beta": 79.58}, "sites": [["Hg", "1a", 0, 0, 0], ["Hg", "1a", 0.5176, 0, 0.8834], ["Hg", "1b", 0.2249, 0.5, 0.6028], ["P", "1a", 0.2489, 0, 0.7306], ["I", "1a", 0.6607, 0, 0.221], ["I", "1b", 0.1922, 0.5, 0.2073], ["I", "1b", 0.7623, 0.5, 0.6959]], "relaxed_in": "r²SCAN+rVV10", "starting_structure": "a calculated one, made by putting other elements into a structure from the Materials Project or the Crystallography Open Database and relaxing it with the learned potential PET-OMat"}, "ground_state": {"method": "r²SCAN+rVV10", "program": "our DFT code", "energy_above_hull_meV_per_atom": 47, "magnetic_order": "none"}, "notes_on_the_results": {"notes": ["The remaining notes are on the crystal's structure and ground state.", "The crystal's relaxation moved far from the starting structure."]}, "run_times": {"this_property": ["Our DFT code, r²SCAN+rVV10 single point with Bader charges (7 atoms, 150 k-points): 53 s on 4 vCPUs (Intel Xeon)."]}}